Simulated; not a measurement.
{"material": "amorphous Ge₂₉Se₇₁", "nominal_atomic_percent": {"Ge": 29.0, "Se": 71.0}, "how_its_cells_were_made": "A learned potential (a NEP) cooled 6 melts of about 100 atoms (starting temperature 1200 K) at 0.7 K/ps, under 0.3 GPa, and another, PET-MAD, annealed them. VASP, in r²SCAN+rVV10 without spin, then relaxed each glass's atoms and volume at 0 K. The melts were cooled under a load, which was chosen to bring six trial glasses near their measured densities. So fast a quench leaves more disorder than a real glass has, and the composition may really crystallise or unmix.", "cell": "Number 1 of 6. One cell's values scatter about the glass's.", "atoms_in_the_cell": {"Ge": 29, "Se": 71}, "structure": {"method": "A learned potential's quench, last relaxed in r²SCAN+rVV10 by our DFT code.", "cubic_cell_side_angstrom": 14.551, "positions_angstrom": {"Ge": [[9.04, 2.74, 4.85], [12.23, 13.69, 11.08], [5.68, 8.14, 2.98], [3.2, 5.72, 10.22], [14.01, 6.41, 2.08], [14.53, 11.16, 9.91], [2.18, 1.79, 1.5], [7.65, 12.2, 7.47], [4.6, 0.04, 1.17], [6.48, 3.99, 13.17], [12.78, 10.73, 6.78], [11.05, 4.66, 2.7], [1.03, 9.99, 12.64], [2.3, 13.73, 3.9], [7.92, 9.45, 0.64], [6.16, 0.34, 12.54], [3.85, 14.2, 9.96], [1.81, 3.01, 9.94], [4.46, 14.01, 7.0], [4.45, 7.78, 6.39], [5.21, 5.26, 5.13], [9.39, 3.94, 14.17], [10.75, 6.42, 8.38], [12.04, 2.33, 12.47], [0.92, 8.6, 0.69], [9.6, 9.05, 7.59], [8.73, 13.28, 10.19], [12.81, 4.49, 9.61], [13.72, 11.54, 4.08]], "Se": [[1.61, 7.35, 2.57], [0.28, 10.12, 7.83], [3.82, 8.81, 8.46], [11.67, 2.34, 2.81], [4.16, 12.83, 2.69], [12.4, 4.6, 11.96], [4.7, 13.15, 11.93], [4.51, 9.38, 4.65], [4.99, 5.85, 13.38], [8.78, 13.65, 3.94], [12.95, 6.82, 9.21], [13.61, 13.22, 9.23], [8.11, 0.76, 11.29], [5.95, 10.83, 0.55], [8.01, 8.62, 2.86], [8.04, 10.18, 6.27], [2.01, 7.45, 9.07], [5.72, 2.96, 5.56], [7.89, 1.2, 3.42], [10.55, 1.87, 14.24], [11.23, 10.45, 8.54], [7.87, 7.79, 13.48], [5.11, 6.77, 11.24], [3.74, 3.84, 8.87], [1.89, 0.76, 10.7], [10.09, 10.25, 0.09], [3.31, 12.49, 8.4], [13.48, 13.75, 13.11], [10.42, 12.21, 11.5], [9.34, 13.83, 7.94], [1.48, 10.87, 0.26], [3.04, 5.95, 5.86], [14.21, 4.58, 0.53], [4.75, 8.83, 0.89], [14.15, 1.45, 13.04], [6.14, 12.94, 5.76], [12.96, 9.39, 4.81], [1.91, 4.06, 0.96], [8.53, 4.47, 12.02], [10.48, 7.34, 6.21], [9.72, 9.03, 12.58], [1.59, 4.67, 11.62], [8.99, 7.65, 9.44], [5.4, 0.87, 8.66], [2.69, 0.23, 14.31], [13.3, 12.01, 1.8], [9.77, 13.08, 1.92], [12.56, 12.85, 5.68], [4.95, 2.37, 12.42], [2.94, 0.66, 5.66], [1.52, 11.58, 4.54], [5.37, 5.8, 2.81], [1.64, 7.75, 13.12], [2.15, 11.12, 10.92], [6.74, 14.21, 0.21], [4.41, 2.12, 2.3], [12.67, 5.89, 3.94], [14.37, 3.05, 8.58], [7.7, 3.12, 6.81], [13.36, 10.15, 11.74], [7.36, 3.57, 0.77], [7.05, 11.68, 9.69], [8.94, 4.85, 3.73], [13.12, 8.31, 0.95], [10.71, 4.06, 8.52], [0.68, 0.72, 3.02], [11.35, 2.25, 5.14], [6.56, 6.65, 6.47], [11.4, 1.26, 10.44], [10.82, 5.62, 0.52], [11.98, 13.9, 2.07]]}}, "density": {"method": "The volume that VASP's r²SCAN+rVV10 gave after the learned potential's quench.", "known_error": "It was about 4% under the measured density in 32 chalcogenide glasses and films.", "g_per_cm3": 4.16}, "thermal_conductivity": {"method": "Calculated by the harmonic theory of Allen and Feldman, in r²SCAN+rVV10 without spin, by our plane-wave PAW DFT code. That relaxed the cell's atoms again at its volume, to 0.003 eV/Å, and found its force constants by perturbation theory, at 300 eV and Γ. They were interpolated to 4×4×4 wavevectors, with the long-ranged forces of the Born charges. A mode's diffusivity sums its couplings to the others by the heat flux, and we gave that sum's delta function a Gaussian's standard deviation of 0.41 meV, which is four spacings of the lower half of the modes. The modes have Bose–Einstein statistics, and the structure is frozen at every temperature. Anharmonicity, the long free paths of sound waves, any electrons' heat and a film's interfaces are left out.", "known_error": "It usually reads low, and it failed its check on changes. For about 35 chalcogenide glasses and films at room temperature, it gave a median of about 0.75 of the measured value, and 0.6 to 1.15 for eight in ten. Most bulk selenides read about 0.7, as did Ge₂Sb₂Te₅, the best-measured film, while one laboratory's films and two Te-rich glasses mostly read high. It followed the changes among bulk Ge–Ga–Se glasses, but among like tellurides it did worse than assuming none. Other temperatures are unchecked, and many such glasses soften or crystallise below 600 K.", "at_300_k_w_per_m_k": 0.143, "along_x_y_and_z_at_300_k_w_per_m_k": [0.148, 0.141, 0.141], "by_temperature_w_per_m_k": {"100 K": 0.125, "150 K": 0.135, "200 K": 0.139, "250 K": 0.142, "300 K": 0.143, "400 K": 0.145, "500 K": 0.146, "600 K": 0.146}}, "dielectric_response": {"method": "Perturbation theory in r²SCAN+rVV10 by our DFT code, on one shifted k-point, with the ions' part from the harmonic modes at Γ. One soft mode can dominate that part in a cell.", "known_error": "These weren't checked against measurements, and defect levels in a quenched cell's gap can inflate them. In 99 chalcogenide cells the electronic constant was a median 6% above that of a method in VASP, and the static one 9%.", "electronic_dielectric_constant": 5.98, "static_dielectric_constant": 7.6, "mean_born_charges_e": {"Ge": 2.35, "Se": -0.96}}, "run_times": ["r²SCAN+rVV10 relaxation, perturbation theory with a field and Allen–Feldman sums in our DFT code (100 atoms): 1,036 s on 16 vCPUs (AMD EPYC)."]}